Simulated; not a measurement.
{"material": "amorphous SiO₂/largely crystalline HfO₂ with an oxide layer of 50% Mg and 50% U", "family": "dipole layers between amorphous silica and largely crystalline hafnia", "design": {"dopant": "U", "codopant": "Mg", "share": 50}, "added_cations_1e14_per_cm2": {"Mg": 3.63, "U": 3.63}, "method": "Learned potentials made this structure. NEP89 quenched the two films, and PET-MAD relaxed them, and then, with every mass set to 25 u, melted the middle of the stack at 5000 K, held it at 3200 K for 4.5 ps, cooled it to 1400 K in 9 ps and then to 100 K, and relaxed it. r²SCAN at 500 eV (PAW, Γ point, dipole correction) then relaxed it for up to 12 steps, towards 0.12 eV/Å. Atoms tagged 0 stayed where the potentials put them, and those tagged 2 moved as one body. The undoped stacks' and crystalline oxides' values were calculated beforehand in the DFT code, with the same PAW files. A threshold shift is the vacuum step of a blank, which is the same stack with a layer of HfO₂, less this stack's.", "check_against_measurements": "This method missed its check: for six elements, differences between mean shifts were 0.32 V off, where 0.25 was allowed and predicting no change gives 0.44. That supports a large change's direction, and not its size. The other quantities are unchecked. No measured shift was compared for U.", "limits": "There is no silicon channel, gate metal or fixed charge, and the layer was put at the interface by hand. The potentials have no explicit long-range electrostatics. PET-MAD's energies favour large dipoles more than r²SCAN's do, so it probably exaggerates differences between layers. The slab's free faces can set its gap. The melt's height is fixed by an assumed volume for each oxide, which the added thickness mostly repeats.", "note": "This is one small glass. Its step scatters from glass to glass by 0.6 to 1.2 V, depending on the layer, so only the mean of many is a prediction. A state's shares are as the DFT code divides it among the atoms, and another division would give other shares.", "zero_of_the_shifts": "The blank only adds HfO₂ to HfO₂, which should shift nothing, yet its vacuum step lies 0.26 ± 0.05 V from that of the stack with no layer, for an unknown cause. So the zero of these shifts is unsure by about that much, and those from the blank were mostly more negative than the measured ones.", "threshold_shift_of_all_cells_V": {"mean": -0.366, "standard_error": 0.068, "cells": 126, "mean_from_the_stack_with_no_layer": -0.092}, "r2SCAN": {"vacuum_step_hafnia_less_silica_eV": -0.196, "slab_gap_eV": 1.178, "highest_filled_state_shares": {"O": 0.93, "Si": 0.0, "Hf": 0.06, "Mg": 0.0, "U": 0.01}, "lowest_empty_state_shares": {"O": 0.09, "Si": 0.0, "Hf": 0.0, "Mg": 0.0, "U": 0.91}, "threshold_shift_V": -1.186, "largest_force_left_eV_per_angstrom": 0.115, "dopants": {"Mg": {"effective_coordination_number": 3.97, "oxygen_bond_angstrom": 2.002, "share_of_its_oxygens_on_Si": 0.33, "share_of_its_oxygens_on_Hf": 0.6}, "U": {"effective_coordination_number": 3.69, "oxygen_bond_angstrom": 1.949, "share_of_its_oxygens_on_Si": 0.12, "share_of_its_oxygens_on_Hf": 0.53}}, "Si_O_Si_bridges": 45, "oxygens_on_one_Si": 6, "O_O_bonds": 0}, "structure_from_the_learned_potentials": {"cell_angstrom": [10.5, 10.5, 29.0], "elements": "O O O O O O O O Si O Si O O O Si O Si O O Si O Si O O Si Si Si O O O Si O O O Si O Si O O O Si O O O O O O O O Si Si Si Si O Si O O O O Si O O Si O Si O Si O O O Si Si Hf O O Hf Hf O O O O Hf O O O O O Hf O Hf O O O O Hf O O Hf O Hf O Hf O O O O O O Hf O O O O Hf Hf Hf O Hf O O Hf O O O Hf O Hf O O O Hf Hf O O Hf O Hf O O O Hf O Hf O O O O Mg O O O U Mg O O O O Mg Mg O O U O O U O O U", "tags": "001010101101101100101000000111100101010101101000101000101111001110101011212122221212212111121121211212122211222212112122112122122122112111121211111111111111111111111111", "positions_angstrom": [[5.346, 7.885, 5.377], [6.791, 5.822, 5.778], [6.61, 10.337, 10.193], [0.037, 2.566, 6.593], [6.086, 5.964, 12.021], [3.437, 4.273, 8.012], [8.76, 6.066, 11.694], [1.665, 0.792, 5.625], [3.811, 9.219, 11.038], [7.175, 2.24, 10.047], [1.586, 2.216, 6.387], [7.289, 5.04, 9.805], [2.352, 8.735, 11.482], [2.336, 8.826, 7.123], [7.64, 0.821, 9.393], [1.665, 3.415, 9.749], [7.77, 0.373, 6.226], [4.191, 5.452, 5.754], [7.641, 3.779, 12.132], [1.474, 7.513, 7.6], [5.486, 2.213, 12.097], [8.383, 5.905, 6.047], [7.542, 0.557, 7.821], [5.347, 9.317, 7.574], [9.937, 8.491, 5.837], [5.214, 8.133, 8.688], [2.143, 9.734, 5.762], [10.399, 3.022, 11.879], [5.159, 8.726, 11.873], [3.954, 8.555, 9.575], [10.438, 0.072, 10.655], [5.153, 6.782, 7.773], [8.458, 3.424, 7.913], [3.08, 2.28, 12.598], [2.932, 2.97, 8.827], [3.938, 0.287, 11.111], [5.375, 6.476, 6.176], [7.747, 8.955, 12.045], [8.534, 5.994, 7.672], [4.106, 9.2, 17.497], [9.028, 3.075, 6.415], [7.855, 1.199, 12.463], [9.853, 4.566, 9.644], [8.937, 9.77, 5.927], [0.195, 9.159, 9.923], [9.098, 7.178, 5.3], [3.725, 9.862, 5.321], [1.899, 6.135, 6.82], [9.165, 0.655, 9.861], [8.52, 4.809, 8.783], [6.554, 8.926, 10.984], [2.922, 4.879, 6.581], [5.168, 9.394, 5.945], [10.449, 7.977, 7.292], [8.444, 10.216, 12.836], [0.84, 8.941, 5.058], [6.463, 7.895, 9.731], [1.251, 0.894, 10.817], [9.981, 10.25, 12.266], [0.465, 3.945, 10.651], [6.382, 10.398, 5.512], [2.355, 1.893, 7.774], [1.157, 8.049, 10.566], [4.043, 2.512, 9.901], [7.026, 2.327, 11.656], [8.192, 1.866, 5.718], [4.05, 1.859, 11.388], [2.261, 3.598, 5.789], [1.597, 7.21, 9.231], [8.988, 4.465, 5.563], [10.296, 6.086, 12.237], [7.373, 5.285, 11.406], [3.93, 2.372, 23.517], [8.392, 8.03, 16.62], [2.641, 4.126, 23.887], [0.289, 0.241, 18.729], [1.264, 4.124, 22.417], [0.142, 9.375, 22.12], [7.922, 5.868, 21.926], [7.916, 9.369, 21.926], [4.389, 4.449, 13.863], [3.927, 9.372, 23.517], [5.014, 3.808, 16.404], [5.395, 5.873, 22.119], [5.081, 7.622, 23.938], [6.919, 4.1, 20.316], [2.668, 9.373, 21.934], [7.526, 2.269, 19.718], [6.9, 9.803, 18.006], [0.67, 1.907, 15.867], [8.432, 5.195, 16.086], [7.886, 7.621, 23.878], [3.773, 4.003, 19.03], [8.502, 3.121, 17.998], [1.264, 7.625, 22.419], [0.607, 7.094, 16.668], [2.636, 0.623, 23.888], [4.424, 5.291, 17.601], [6.964, 1.03, 16.189], [3.932, 5.872, 23.515], [1.018, 0.801, 14.29], [6.516, 4.124, 22.412], [9.503, 2.787, 15.239], [10.327, 7.625, 23.942], [5.083, 4.123, 23.939], [2.638, 7.626, 23.89], [10.087, 8.087, 14.385], [3.92, 0.68, 19.232], [9.175, 9.372, 23.509], [2.672, 5.876, 21.933], [0.145, 2.375, 22.121], [5.391, 9.375, 22.122], [9.994, 0.348, 16.772], [9.177, 2.374, 23.51], [5.162, 0.43, 17.66], [8.245, 10.002, 16.359], [5.078, 0.624, 23.941], [2.526, 2.561, 19.661], [7.885, 0.625, 23.874], [10.325, 0.624, 23.938], [2.758, 7.97, 16.608], [3.414, 6.684, 12.929], [7.888, 4.126, 23.887], [4.137, 6.563, 15.888], [6.508, 0.624, 22.409], [7.919, 2.382, 21.926], [7.822, 9.511, 19.797], [0.148, 5.876, 22.126], [10.33, 4.122, 23.94], [1.467, 4.055, 20.316], [1.262, 0.624, 22.416], [9.177, 5.872, 23.512], [4.097, 7.685, 19.996], [6.623, 6.875, 14.532], [6.511, 7.624, 22.408], [1.466, 0.626, 20.291], [3.091, 9.231, 19.756], [1.605, 9.145, 18.216], [6.984, 7.724, 20.251], [2.67, 2.37, 21.935], [7.527, 5.907, 19.654], [5.392, 2.375, 22.121], [0.328, 7.328, 18.657], [6.603, 0.57, 20.345], [1.324, 1.896, 17.956], [2.5, 8.688, 14.862], [4.267, 1.223, 15.856], [1.232, 1.706, 12.553], [2.217, 3.105, 15.364], [9.614, 8.935, 19.001], [10.092, 5.426, 13.717], [9.313, 6.727, 15.399], [2.855, 6.011, 20.028], [0.951, 5.263, 11.463], [9.348, 6.072, 18.989], [8.28, 9.981, 14.384], [0.322, 7.565, 11.893], [9.269, 3.556, 13.444], [1.048, 9.348, 13.818], [6.169, 2.198, 18.255], [2.674, 6.352, 18.073], [7.426, 3.091, 16.416], [6.738, 3.136, 14.681], [6.221, 5.755, 18.181], [4.163, 2.821, 14.739], [9.037, 0.857, 19.542], [1.438, 7.581, 20.297], [4.961, 6.701, 13.788]]}, "structure_after_r2SCAN": {"cell_angstrom": [10.5, 10.5, 29.0], "elements": "O O O O O O O O Si O Si O O O Si O Si O O Si O Si O O Si Si Si O O O Si O O O Si O Si O O O Si O O O O O O O O Si Si Si Si O Si O O O O Si O O Si O Si O Si O O O Si Si Hf O O Hf Hf O O O O Hf O O O O O Hf O Hf O O O O Hf O O Hf O Hf O Hf O O O O O O Hf O O O O Hf Hf Hf O Hf O O Hf O O O Hf O Hf O O O Hf Hf O O Hf O Hf O O O Hf O Hf O O O O Mg O O O U Mg O O O O Mg Mg O O U O O U O O U", "tags": "001010101101101100101000000111100101010101101000101000101111001110101011212122221212212111121121211212122211222212112122112122122122112111121211111111111111111111111111", "positions_angstrom": [[5.346, 7.885, 5.377], [6.791, 5.822, 5.778], [6.64, 10.419, 10.183], [0.037, 2.566, 6.593], [6.06, 6.056, 11.921], [3.437, 4.273, 8.012], [8.718, 6.202, 11.53], [1.665, 0.792, 5.625], [3.84, 9.27, 11.05], [7.183, 2.313, 9.996], [1.586, 2.216, 6.387], [7.246, 5.054, 9.737], [2.363, 8.809, 11.468], [2.336, 8.826, 7.123], [7.672, 0.892, 9.372], [1.694, 3.495, 9.745], [7.77, 0.373, 6.226], [4.191, 5.452, 5.754], [7.65, 3.891, 12.058], [1.474, 7.513, 7.6], [5.533, 2.287, 12.074], [8.383, 5.905, 6.047], [7.542, 0.557, 7.821], [5.347, 9.317, 7.574], [9.937, 8.491, 5.837], [5.214, 8.133, 8.688], [2.143, 9.734, 5.762], [10.416, 3.12, 11.872], [5.216, 8.791, 11.86], [3.978, 8.586, 9.594], [10.516, 0.211, 10.582], [5.153, 6.782, 7.773], [8.458, 3.424, 7.913], [3.13, 2.424, 12.551], [2.932, 2.97, 8.827], [3.973, 0.333, 11.184], [5.375, 6.476, 6.176], [7.812, 9.066, 11.996], [8.534, 5.994, 7.672], [4.286, 9.437, 17.259], [9.028, 3.075, 6.415], [7.934, 1.323, 12.398], [9.853, 4.585, 9.628], [8.937, 9.77, 5.927], [0.318, 9.326, 9.81], [9.098, 7.178, 5.3], [3.725, 9.862, 5.321], [1.899, 6.135, 6.82], [9.21, 0.769, 9.816], [8.52, 4.809, 8.783], [6.604, 9.001, 10.952], [2.922, 4.879, 6.581], [5.168, 9.394, 5.945], [10.449, 7.977, 7.292], [8.525, 10.335, 12.761], [0.84, 8.941, 5.058], [6.494, 7.961, 9.708], [1.318, 1.049, 10.762], [10.059, 10.362, 12.183], [0.488, 4.022, 10.638], [6.382, 10.398, 5.512], [2.355, 1.893, 7.774], [1.179, 8.165, 10.505], [4.067, 2.502, 9.865], [7.065, 2.424, 11.603], [8.192, 1.866, 5.718], [4.091, 1.917, 11.376], [2.261, 3.598, 5.789], [1.608, 7.249, 9.224], [8.988, 4.465, 5.563], [10.238, 6.212, 12.111], [7.348, 5.377, 11.317], [4.082, 2.582, 23.387], [8.398, 8.226, 16.47], [2.793, 4.335, 23.757], [0.439, 0.421, 18.611], [1.416, 4.334, 22.287], [0.294, 9.584, 21.99], [8.074, 6.077, 21.796], [8.068, 9.579, 21.796], [4.476, 4.623, 13.754], [4.078, 9.582, 23.387], [5.081, 4.047, 16.304], [5.547, 6.083, 21.989], [5.232, 7.832, 23.808], [7.081, 4.3, 20.188], [2.82, 9.582, 21.804], [7.712, 2.47, 19.633], [7.047, 10.04, 17.906], [0.776, 2.121, 15.797], [8.519, 5.409, 16.067], [8.038, 7.83, 23.748], [3.893, 4.239, 18.916], [8.674, 3.321, 17.92], [1.415, 7.835, 22.288], [0.648, 7.367, 16.49], [2.787, 0.832, 23.758], [4.532, 5.533, 17.521], [7.127, 1.268, 16.057], [4.084, 6.082, 23.385], [1.075, 0.97, 14.242], [6.667, 4.333, 22.282], [9.595, 2.996, 15.206], [10.479, 7.834, 23.812], [5.234, 4.332, 23.809], [2.79, 7.835, 23.76], [10.133, 8.247, 14.23], [4.066, 0.866, 19.106], [9.327, 9.582, 23.379], [2.824, 6.086, 21.803], [0.296, 2.584, 21.991], [5.543, 9.584, 21.992], [10.134, 0.534, 16.67], [9.329, 2.583, 23.38], [5.301, 0.626, 17.56], [8.375, 10.219, 16.285], [5.23, 0.833, 23.811], [2.648, 2.77, 19.55], [8.037, 0.835, 23.744], [10.477, 0.833, 23.808], [2.888, 8.212, 16.488], [3.478, 6.85, 12.919], [8.04, 4.335, 23.757], [4.276, 6.801, 15.802], [6.66, 0.834, 22.279], [8.071, 2.591, 21.796], [7.992, 9.706, 19.689], [0.299, 6.085, 21.996], [10.481, 4.331, 23.81], [1.586, 4.252, 20.174], [1.414, 0.834, 22.286], [9.328, 6.081, 23.382], [4.215, 7.855, 19.749], [6.758, 7.013, 14.372], [6.663, 7.834, 22.278], [1.625, 0.826, 20.159], [3.218, 9.423, 19.677], [1.784, 9.348, 18.087], [7.132, 7.931, 20.112], [2.822, 2.58, 21.805], [7.675, 6.108, 19.54], [5.544, 2.584, 21.991], [0.496, 7.497, 18.514], [6.763, 0.782, 20.204], [1.455, 2.095, 17.834], [2.634, 8.906, 14.737], [4.411, 1.45, 15.763], [1.286, 1.852, 12.512], [2.351, 3.285, 15.24], [9.758, 9.127, 18.822], [9.997, 5.577, 13.595], [9.356, 6.922, 15.295], [2.953, 6.2, 19.896], [0.932, 5.375, 11.411], [9.499, 6.286, 18.888], [8.376, 10.142, 14.312], [0.256, 7.684, 11.75], [9.241, 3.672, 13.403], [1.115, 9.528, 13.779], [6.342, 2.448, 18.117], [2.671, 6.555, 17.921], [7.52, 3.325, 16.384], [6.862, 3.398, 14.613], [6.362, 5.911, 18.061], [4.296, 3.013, 14.638], [9.215, 1.048, 19.453], [1.578, 7.814, 20.172], [5.054, 6.884, 13.712]]}, "run_times": ["melt and quench of 2 cells with the learned potential PET-MAD, 64 runs (168 atoms): 2,465 to 4,937 s each on 4 vCPUs (AMD EPYC, Intel Xeon).", "r²SCAN relaxation, 128 runs (168 atoms): 427 to 2,432 s each on 16 vCPUs (AMD EPYC, Intel Xeon).", "HSE06 single point, 4 runs (168 atoms): 837 to 1,033 s each on 16 vCPUs (AMD EPYC)."]}